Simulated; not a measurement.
{"formula": "Ta2Se2S", "space_group": "P2_1/m", "property": "band gap", "method": {"name": "HSE06, without phonons or spin–orbit coupling, but for the values that name the coupling", "program": "dft", "known_error": "In our tests HSE06 closed several narrow gaps, of up to 0.3 eV, and an optical one of 0.75 eV. A zero can also be false where the real crystal has a lower symmetry."}, "notes": ["The calculation keeps the crystal's symmetry, so it could miss a gap that needs orbitals or charges to order, or atoms to pair."], "values": {"band_gap_eV": 0.0, "band_gap_with_spin_orbit_eV": 0.0}, "structure": {"cell": {"a": 6.478, "b": 3.42, "c": 9.129, "beta": 105.03}, "sites": [["Ta", "2e", 0.1193, 0.25, 0.1363], ["Ta", "2e", 0.3277, 0.25, 0.5086], ["Se", "2e", 0.7244, 0.25, 0.013], ["Se", "2e", 0.9708, 0.25, 0.657], ["S", "2e", 0.5116, 0.25, 0.3054]], "relaxed_in": "r²SCAN", "starting_structure": "a calculated one, made by putting other elements into a structure from the Materials Project or the Crystallography Open Database and relaxing it with the learned potential PET-OMat"}, "ground_state": {"method": "r²SCAN", "program": "dft", "energy_above_hull_meV_per_atom": 19, "band_gap_eV": 0.0, "band_gap_with_spin_orbit_eV": 0.0, "magnetic_order": "none"}, "notes_on_the_results": {"notes": ["When HSE06 is made self-consistent with spin–orbit coupling, there is still no gap."]}, "run_times": {"this_property": ["HSE06 single point with band energies (10 atoms, 80 k-points, bands at 12 k-points): 3.2 min on 16 vCPUs (AMD EPYC).", "HSE06 single point (10 atoms, 80 k-points): 36 s on 16 vCPUs (AMD EPYC).", "r²SCAN+SOC single point with band energies (10 atoms, 140 k-points, with a search for the band edges over many further k-points): 33 s on 16 vCPUs (AMD EPYC).", "HSE06+SOC single point with band energies (10 atoms, 80 k-points, bands at 4 k-points): 2.7 min on 32 vCPUs (AMD EPYC).", "Together these used 2.6 vCPU-hours."]}}